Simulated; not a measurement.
{"series": "Crystals in I4/mmm with 2 P, 2 Ru and 1 X in the primitive cell: Hall coefficients", "what_changes": "the element X, and at times its site or the structure's type", "about": "These values are gathered from the members' own records, and the series may have further members that aren't given here. A pair of members is compared in the methods that have both. The methods disagree on it if two put it in opposite orders, each by more than any stated margin, and it's otherwise too close to tell if one is within that margin. Signs are counted likewise. A percentage is null where the mean size is within the margin. Agreement between methods doesn't show that they're right.", "quantities": [{"quantity": "the mean weak-field Hall coefficient at 295 K, for equal mean free paths, in 1e-10 m³/C", "methods_and_checks": ["Plane-wave PAW DFT, on perfect crystals at zero pressure, some of which may really be disordered, or stable only at another pressure or temperature. The main method is r²SCAN. Every method takes the main one's 0 K lattice. The transport is semiclassical, and the scattering isn't calculated: all states are assumed to have equal paths. The mean is a third of the Hall tensor's trace, and is negative for electrons. Our Hall coefficients missed their lab check, which was fixed beforehand for equal paths. In 15 nonmagnetic compounds at room temperature, two of them silicides and none an aluminide, the main method's differed from the measured ones by a median 59%, with one sign wrong, and 5 of 14 elements' signs were wrong too. For equal times the compounds' differed by 57%, with no sign wrong. With the phonons' own scattering they differed by 39%, with no sign wrong, in the 14 that gave a value. Most of the measurements are of films or were read off figures, and three doubtful ones were left out. Other studies of three of our worst misses, which we looked for only afterwards, differ from those used by up to tenfold and lie nearer to ours, so these figures may overstate our errors up to twofold."], "members": [{"member": "CaRu2P2 (I4/mmm)", "note": "In HSE06 the program warned of a possible lower state, with a gap or unpaired spins, though true metals can get that warning too. None was searched for. In r²SCAN its bands' parts of the mean Hall coefficient for equal paths nearly cancel, so unequal scattering could change even its sign.", "r²SCAN": 0.359, "PBEsol": 0.279, "LAK": 0.386, "HSE06": 0.392, "r²SCAN with spin–orbit coupling": 0.365}, {"member": "SrRu2P2 (I4/mmm)", "r²SCAN": 1.79, "PBEsol": 1.48, "LAK": 2.09, "HSE06": 0.89, "r²SCAN with spin–orbit coupling": 1.78}, {"member": "YRu2P2 (I4/mmm)", "r²SCAN": 4.25, "PBEsol": 4.02, "LAK": 4.21, "HSE06": 3.06, "r²SCAN with spin–orbit coupling": 4.23}, {"member": "BaRu2P2 (I4/mmm)", "r²SCAN": 2.22, "PBEsol": 2.11, "LAK": 2.2, "HSE06": 2.1, "r²SCAN with spin–orbit coupling": 2.17}, {"member": "LaRu2P2 (I4/mmm)", "note": "In r²SCAN its bands' parts of the mean Hall coefficient for equal paths nearly cancel, so unequal scattering could change even its sign.", "r²SCAN": -0.304, "PBEsol": -0.146, "LAK": -0.311, "HSE06": -0.252, "r²SCAN with spin–orbit coupling": -0.332}], "agreement": {"margin": 0.05, "all methods": {"on_each_member's_sign": {"agree": 5, "disagree": 0}, "on_each_pair's_order": {"agree": 10, "disagree": 0}}, "PBEsol against r²SCAN": {"on_each_member's_sign": {"agree": 5, "disagree": 0}, "on_each_pair's_order": {"agree": 10, "disagree": 0}, "mean_difference": -0.114, "mean_absolute_difference_as_percent_of_the_mean_size": 10.0, "mean_absolute_difference_in_changes_between_members_as_percent_of_their_mean_size": 9.9}, "LAK against r²SCAN": {"on_each_member's_sign": {"agree": 5, "disagree": 0}, "on_each_pair's_order": {"agree": 10, "disagree": 0}, "mean_difference": 0.052, "mean_absolute_difference_as_percent_of_the_mean_size": 4.4, "mean_absolute_difference_in_changes_between_members_as_percent_of_their_mean_size": 6.6}, "HSE06 against r²SCAN": {"on_each_member's_sign": {"agree": 5, "disagree": 0}, "on_each_pair's_order": {"agree": 10, "disagree": 0}, "mean_difference": -0.425, "mean_absolute_difference_as_percent_of_the_mean_size": 25.7, "mean_absolute_difference_in_changes_between_members_as_percent_of_their_mean_size": 31.2}, "r²SCAN with spin–orbit coupling against r²SCAN": {"on_each_member's_sign": {"agree": 5, "disagree": 0}, "on_each_pair's_order": {"agree": 10, "disagree": 0}, "mean_difference": -0.0204, "mean_absolute_difference_as_percent_of_the_mean_size": 1.3, "mean_absolute_difference_in_changes_between_members_as_percent_of_their_mean_size": 1.2}}}, {"quantity": "the mean weak-field Hall coefficient at 295 K, for equal relaxation times, in 1e-10 m³/C", "methods_and_checks": ["Plane-wave PAW DFT, on perfect crystals at zero pressure, some of which may really be disordered, or stable only at another pressure or temperature. The main method is r²SCAN. Every method takes the main one's 0 K lattice. The transport is semiclassical, and the scattering isn't calculated: all states are assumed to have equal times. The mean is a third of the Hall tensor's trace, and is negative for electrons. Our Hall coefficients missed their lab check, which was fixed beforehand for equal paths. In 15 nonmagnetic compounds at room temperature, two of them silicides and none an aluminide, the main method's differed from the measured ones by a median 59%, with one sign wrong, and 5 of 14 elements' signs were wrong too. For equal times the compounds' differed by 57%, with no sign wrong. With the phonons' own scattering they differed by 39%, with no sign wrong, in the 14 that gave a value. Most of the measurements are of films or were read off figures, and three doubtful ones were left out. Other studies of three of our worst misses, which we looked for only afterwards, differ from those used by up to tenfold and lie nearer to ours, so these figures may overstate our errors up to twofold."], "members": [{"member": "CaRu2P2 (I4/mmm)", "note": "In HSE06 the program warned of a possible lower state, with a gap or unpaired spins, though true metals can get that warning too. None was searched for. In r²SCAN its bands' parts of the mean Hall coefficient for equal paths nearly cancel, so unequal scattering could change even its sign.", "r²SCAN": 1.69, "PBEsol": 1.7, "LAK": 1.68, "HSE06": 1.56, "r²SCAN with spin–orbit coupling": 1.72}, {"member": "SrRu2P2 (I4/mmm)", "r²SCAN": 0.71, "PBEsol": 0.565, "LAK": 0.933, "HSE06": -0.119, "r²SCAN with spin–orbit coupling": 0.672}, {"member": "YRu2P2 (I4/mmm)", "r²SCAN": 4.41, "PBEsol": 4.18, "LAK": 4.44, "HSE06": 3.95, "r²SCAN with spin–orbit coupling": 4.29}, {"member": "BaRu2P2 (I4/mmm)", "r²SCAN": 0.838, "PBEsol": 0.895, "LAK": 0.65, "HSE06": -0.088, "r²SCAN with spin–orbit coupling": 0.928}, {"member": "LaRu2P2 (I4/mmm)", "note": "In r²SCAN its bands' parts of the mean Hall coefficient for equal paths nearly cancel, so unequal scattering could change even its sign.", "r²SCAN": -0.21, "PBEsol": -0.284, "LAK": -0.144, "HSE06": -0.024, "r²SCAN with spin–orbit coupling": -0.193}], "agreement": {"margin": 0.05, "all methods": {"on_each_member's_sign": {"agree": 2, "disagree": 2, "too_close_to_tell": 1}, "on_each_pair's_order": {"agree": 7, "disagree": 3}}, "PBEsol against r²SCAN": {"on_each_member's_sign": {"agree": 5, "disagree": 0}, "on_each_pair's_order": {"agree": 10, "disagree": 0}, "mean_difference": -0.0764, "mean_absolute_difference_as_percent_of_the_mean_size": 6.6, "mean_absolute_difference_in_changes_between_members_as_percent_of_their_mean_size": 7.1}, "LAK against r²SCAN": {"on_each_member's_sign": {"agree": 5, "disagree": 0}, "on_each_pair's_order": {"agree": 9, "disagree": 1}, "mean_difference": 0.0242, "mean_absolute_difference_as_percent_of_the_mean_size": 6.6, "mean_absolute_difference_in_changes_between_members_as_percent_of_their_mean_size": 8.8}, "HSE06 against r²SCAN": {"on_each_member's_sign": {"agree": 2, "disagree": 2, "too_close_to_tell": 1}, "on_each_pair's_order": {"agree": 7, "disagree": 2, "too_close_to_tell": 1}, "mean_difference": -0.432, "mean_absolute_difference_as_percent_of_the_mean_size": 32.2, "mean_absolute_difference_in_changes_between_members_as_percent_of_their_mean_size": 28.6}, "r²SCAN with spin–orbit coupling against r²SCAN": {"on_each_member's_sign": {"agree": 5, "disagree": 0}, "on_each_pair's_order": {"agree": 10, "disagree": 0}, "mean_difference": -0.0042, "mean_absolute_difference_as_percent_of_the_mean_size": 3.8, "mean_absolute_difference_in_changes_between_members_as_percent_of_their_mean_size": 4.8}}}, {"quantity": "the transverse magnetoresistance at 295 K, in 10 T and for a path of 10 nm, in %", "methods_and_checks": ["Plane-wave PAW DFT, on perfect crystals at zero pressure, some of which may really be disordered, or stable only at another pressure or temperature. The main method is r²SCAN. Every method takes the main one's 0 K lattice. The transport is semiclassical, and the scattering isn't calculated: all states are assumed to have equal paths. It's a mean over three axes at right angles, and has no lab check."], "members": [{"member": "CaRu2P2 (I4/mmm)", "note": "In HSE06 the program warned of a possible lower state, with a gap or unpaired spins, though true metals can get that warning too. None was searched for.", "r²SCAN": 0.36, "PBEsol": 0.38, "LAK": 0.36, "HSE06": 0.34, "r²SCAN with spin–orbit coupling": 0.35}, {"member": "SrRu2P2 (I4/mmm)", "r²SCAN": 0.36, "PBEsol": 0.36, "LAK": 0.35, "HSE06": 0.38, "r²SCAN with spin–orbit coupling": 0.34}, {"member": "YRu2P2 (I4/mmm)", "r²SCAN": 0.8, "PBEsol": 0.93, "LAK": 0.74, "HSE06": 0.44, "r²SCAN with spin–orbit coupling": 0.73}, {"member": "BaRu2P2 (I4/mmm)", "r²SCAN": 0.39, "PBEsol": 0.38, "LAK": 0.4, "HSE06": 0.39, "r²SCAN with spin–orbit coupling": 0.36}, {"member": "LaRu2P2 (I4/mmm)", "r²SCAN": 0.38, "PBEsol": 0.44, "LAK": 0.34, "HSE06": 0.34, "r²SCAN with spin–orbit coupling": 0.35}], "agreement": {"margin": 0.01, "all methods": {"on_each_member's_sign": {"agree": 5, "disagree": 0}, "on_each_pair's_order": {"agree": 4, "disagree": 4, "too_close_to_tell": 2}}, "PBEsol against r²SCAN": {"on_each_member's_sign": {"agree": 5, "disagree": 0}, "on_each_pair's_order": {"agree": 7, "disagree": 0, "too_close_to_tell": 3}, "mean_difference": 0.04, "mean_absolute_difference_as_percent_of_the_mean_size": 9.6, "mean_absolute_difference_in_changes_between_members_as_percent_of_their_mean_size": 37.4}, "LAK against r²SCAN": {"on_each_member's_sign": {"agree": 5, "disagree": 0}, "on_each_pair's_order": {"agree": 6, "disagree": 1, "too_close_to_tell": 3}, "mean_difference": -0.02, "mean_absolute_difference_as_percent_of_the_mean_size": 5.2, "mean_absolute_difference_in_changes_between_members_as_percent_of_their_mean_size": 19.8}, "HSE06 against r²SCAN": {"on_each_member's_sign": {"agree": 5, "disagree": 0}, "on_each_pair's_order": {"agree": 5, "disagree": 1, "too_close_to_tell": 4}, "mean_difference": -0.08, "mean_absolute_difference_as_percent_of_the_mean_size": 19.2, "mean_absolute_difference_in_changes_between_members_as_percent_of_their_mean_size": 87.9}, "r²SCAN with spin–orbit coupling against r²SCAN": {"on_each_member's_sign": {"agree": 5, "disagree": 0}, "on_each_pair's_order": {"agree": 5, "disagree": 0, "too_close_to_tell": 5}, "mean_difference": -0.032, "mean_absolute_difference_as_percent_of_the_mean_size": 7.0, "mean_absolute_difference_in_changes_between_members_as_percent_of_their_mean_size": 14.3}}}]}